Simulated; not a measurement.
{"formula": "RaLaMgRuO6", "space_group": "I-4", "property": "band gap", "method": {"name": "HSE06, without phonons or spin–orbit coupling", "program": "dft", "known_error": "In our one test on a magnet of a 4d or 5d metal HSE06's gap was about 2 eV wider than the measured one, and in 44 magnetic insulators of 3d metals it missed by 0.7 eV on average."}, "notes": ["Whether the gap is direct is judged in the zone of the magnetic cell, which is twice as large as the crystal's primitive cell and folds its bands.", "Excitations within a partly filled d shell can absorb light far below this gap.", "Spin–orbit coupling, which is left out, may change this gap.", "The remaining notes are on the crystal's structure and ground state.", "Nearly all the compounds of Ra from which the hull is built are copies of like elements' compounds, so a missing competing phase is likelier than usual.", "The magnetic orders were compared without spin–orbit coupling, which is strong on Ru, and can change which is lowest.", "r²SCAN can choose the wrong magnetic order, or give one to a crystal that really has none."], "values": {"band_gap_eV": 2.5, "gap_type": "indirect", "least_direct_gap_eV": 2.55, "band_gap_with_spin_orbit_eV": null}, "structure": {"cell": {"a": 5.648, "c": 8.133}, "sites": [["Ra", "2a", 0, 0, 0], ["La", "2b", 0, 0, 0.5], ["Mg", "2c", 0, 0.5, 0.25], ["Ru", "2d", 0, 0.5, 0.75], ["O", "4f", 0, 0.5, 0.5084], ["O", "8g", 0.2017, 0.2176, 0.7312]], "relaxed_in": "r²SCAN", "starting_structure": "a guess, made by putting other elements into another crystal's structure, with its cell estimated from like compounds, by learned potentials and a fit to DFT's volumes"}, "ground_state": {"method": "r²SCAN", "program": "dft", "energy_above_hull_meV_per_atom": 48, "band_gap_eV": 1.23, "band_gap_with_spin_orbit_eV": 1.2, "magnetic_order": "antiferromagnetic"}, "notes_on_the_results": {"notes": ["HSE06 with spin–orbit coupling isn't set up here for magnets. The change that the coupling makes in r²SCAN would leave a gap of 2.47 eV, but what it does to this partly filled shell there needn't hold in HSE06."]}, "run_times": {"this_property": ["HSE06 single point with band energies (20 atoms, 30 k-points, bands at 4 k-points, spin-polarised): 27 s on 32 vCPUs (AMD EPYC)."]}}